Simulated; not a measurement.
{"material": "amorphous Hf₀.₉Er₀.₁O₁.₉₅ on 4H-SiC", "family": "amorphous insulators on GaN and silicon carbide", "design": {"channel": "4H-SiC", "host": "Hf", "guest": "Er", "share": 0.1, "nitrogen": 0}, "what": "one periodic stack of amorphous Hf₀.₉Er₀.₁O₁.₉₅ and 4H-SiC(0001), with two interfaces", "formula": "Er4Hf31C120H24O80Si120", "method": "Quenched from the melt with the learned potential PET-MAD, and partly relaxed in r²SCAN (our DFT code) with the channel's inner planes held. The barriers use this stack's line-up, HSE06 edges for the channel, and dielectric-dependent PBE0 edges for the vibrating glass. The channel is two mirrored halves, whose backs are capped with hydrogen and face each other across a gap.", "check_against_measurements": {"summary": "Barriers for holes were compared with 18 photoemission values from three groups, mostly of simple oxides on GaN. A change of insulator within one group's values was 0.63 eV off, against 1.03 eV for predicting no change, but among the metal oxides alone it was hardly better than predicting no change. Barriers for electrons failed the same check (1.6 eV off, no better than no change), and oxynitrides, the interface's own dipole and the other properties are unchecked.", "properties": {"barrier for holes": {"bar": "missed, with an error in a change of 0.63 eV, where 0.5 was allowed and predicting no change gives 1.03", "least_change_taken_as_resolved": "0.65 eV"}}, "failed": {"barrier for electrons": "an error in a change of 1.63 eV, against a bar of 0.50 and 1.60 for predicting no change"}}, "known_limit": "Against 12 measured cases on GaN and SiC, ten of this method's conduction edges were within about 0.8 eV, as often high as low. MgO's was about 3 eV too low, and that of an oxide of Al and Ti 1.5 eV too high. So a change in the barrier for electrons between insulators was no better than predicting none. Where our DFT code holds a lanthanide's 4f shell in the core, it uses pslibrary's PAW files with an added f projector. That projector was set by agreement with VASP, so a repeat in VASP isn't wholly independent.", "caveats": ["The learned potential treated Er as Y. DFT has Er with its 4f shell in the core, so the edges leave out any 4f levels.", "By our own rule, a cell is partly crystallised if its cations' strongest Bragg peak is over half a perfect crystal's. Glassy ones have 0.15 to 0.4 of it, and some lie between.", "The hybrid's gaps of these glasses can miss those of real films by about 2 eV either way. Silica's is 9.9 eV against a measured 8.9 (Afanas'ev and Stesmans, 2000), and MgO's barriers on GaN are 2.3 eV for holes and 0.1 for electrons, against a measured 1.2 and 2.8 (Supardan and colleagues, 2019)."], "against_photoemission": "This very pair wasn't compared. In the check's HfO₂ on 4H-SiC, the insulator's conduction edge over the channel's valence edge is 0.23 eV above one group's measured value, and the barrier for holes is 0.57 eV above one group's measured value. This design may miss by another amount.", "quench_ps": 13.8, "partly_crystallised": false, "strongest_bragg_peak_of_the_cations": 0.313, "barriers_ev": {"electrons": 1.116, "holes": 1.826}, "r2scan_gap_at_one_k_point_ev": 1.846, "largest_force_left_ev_angstrom": 0.042, "structure_from_learned_potential": {"lattice_angstrom": [[9.228, 5.328, 0.0], [-9.228, 5.328, 0.0], [0.0, 0.0, 46.154]], "sites_fractional": [["Si", 0.0043, 0.5082, 0.5948], ["Si", 0.1707, 0.8398, 0.5941], ["Si", 0.9998, 0.0041, 0.5939], ["Si", 0.1695, 0.3382, 0.5861], ["Si", 0.3373, 0.6736, 0.5943], ["Si", 0.3393, 0.1735, 0.5945], ["Si", 0.5098, 0.5061, 0.5944], ["Si", 0.6657, 0.8367, 0.5932], ["Si", 0.5042, 0.005, 0.5943], ["Si", 0.6714, 0.3391, 0.596], ["Si", 0.8398, 0.677, 0.5935], ["Si", 0.8384, 0.1733, 0.5955], ["C", 0.1702, 0.6721, 0.5807], ["C", 0.3372, 0.006, 0.5807], ["C", 0.169, 0.1698, 0.5806], ["C", 0.3391, 0.5049, 0.5813], ["C", 0.5014, 0.8376, 0.5794], ["C", 0.5048, 0.3385, 0.5805], ["C", 0.6704, 0.672, 0.5798], ["C", 0.8347, 0.005, 0.581], ["C", 0.6717, 0.1727, 0.5814], ["C", 0.8366, 0.5062, 0.5812], ["C", 0.0049, 0.8409, 0.5797], ["C", 0.003, 0.3394, 0.5799], ["Si", 0.1671, 0.6681, 0.5396], ["Si", 0.3343, 0.001, 0.5396], ["Si", 0.1669, 0.1662, 0.5386], ["Si", 0.3351, 0.5015, 0.5388], ["Si", 0.5001, 0.8345, 0.5391], ["Si", 0.5016, 0.3342, 0.5396], ["Si", 0.6675, 0.6672, 0.5392], ["Si", 0.8329, 0.0005, 0.5396], ["Si", 0.6673, 0.1676, 0.54], ["Si", 0.8335, 0.501, 0.5399], ["Si", 0.0005, 0.8342, 0.5391], ["Si", 0.9995, 0.3342, 0.5386], ["C", 0.1667, 0.5, 0.5257], ["C", 0.3333, 0.8333, 0.5257], ["C", 0.1667, 1.0, 0.5257], ["C", 0.3333, 0.3333, 0.5257], ["C", 0.5, 0.6667, 0.5257], ["C", 0.5, 0.1667, 0.5257], ["C", 0.6667, 0.5, 0.5257], ["C", 0.8333, 0.8333, 0.5257], ["C", 0.6667, 1.0, 0.5257], ["C", 0.8333, 0.3333, 0.5257], ["C", 0.0, 0.6667, 0.5257], ["C", 0.0, 0.1667, 0.5257], ["Si", 0.1667, 0.5, 0.4847], ["Si", 0.3333, 0.8333, 0.4847], ["Si", 0.1667, 1.0, 0.4847], ["Si", 0.3333, 0.3333, 0.4847], ["Si", 0.5, 0.6667, 0.4847], ["Si", 0.5, 0.1667, 0.4847], ["Si", 0.6667, 0.5, 0.4847], ["Si", 0.8333, 0.8333, 0.4847], ["Si", 0.6667, 1.0, 0.4847], ["Si", 0.8333, 0.3333, 0.4847], ["Si", 0.0, 0.6667, 0.4847], ["Si", 0.0, 0.1667, 0.4847], ["C", 0.1667, 0.6667, 0.471], ["C", 0.3333, 0.0, 0.471], ["C", 0.1667, 0.1667, 0.471], ["C", 0.3333, 0.5, 0.471], ["C", 0.5, 0.8333, 0.471], ["C", 0.5, 0.3333, 0.471], ["C", 0.6667, 0.6667, 0.471], ["C", 0.8333, 0.0, 0.471], ["C", 0.6667, 0.1667, 0.471], ["C", 0.8333, 0.5, 0.471], ["C", 0.0, 0.8333, 0.471], ["C", 0.0, 0.3333, 0.471], ["Si", 0.1667, 0.6667, 0.4301], ["Si", 0.3333, 0.0, 0.4301], ["Si", 0.1667, 0.1667, 0.4301], ["Si", 0.3333, 0.5, 0.4301], ["Si", 0.5, 0.8333, 0.4301], ["Si", 0.5, 0.3333, 0.4301], ["Si", 0.6667, 0.6667, 0.4301], ["Si", 0.8333, 0.0, 0.4301], ["Si", 0.6667, 0.1667, 0.4301], ["Si", 0.8333, 0.5, 0.4301], ["Si", 0.0, 0.8333, 0.4301], ["Si", 0.0, 0.3333, 0.4301], ["C", 1.0, 0.5, 0.4166], ["C", 0.1667, 0.8333, 0.4166], ["C", 0.0, 0.0, 0.4166], ["C", 0.1667, 0.3333, 0.4166], ["C", 0.3333, 0.6667, 0.4166], ["C", 0.3333, 0.1667, 0.4166], ["C", 0.5, 0.5, 0.4166], ["C", 0.6667, 0.8333, 0.4166], ["C", 0.5, 1.0, 0.4166], ["C", 0.6667, 0.3333, 0.4166], ["C", 0.8333, 0.6667, 0.4166], ["C", 0.8333, 0.1667, 0.4166], ["Si", 1.0, 0.5, 0.3755], ["Si", 0.1667, 0.8333, 0.3755], ["Si", 0.0, 0.0, 0.3755], ["Si", 0.1667, 0.3333, 0.3755], ["Si", 0.3333, 0.6667, 0.3755], ["Si", 0.3333, 0.1667, 0.3755], ["Si", 0.5, 0.5, 0.3755], ["Si", 0.6667, 0.8333, 0.3755], ["Si", 0.5, 1.0, 0.3755], ["Si", 0.6667, 0.3333, 0.3755], ["Si", 0.8333, 0.6667, 0.3755], ["Si", 0.8333, 0.1667, 0.3755], ["C", 0.1667, 0.6667, 0.3619], ["C", 0.3333, 0.0, 0.3619], ["C", 0.1667, 0.1667, 0.3619], ["C", 0.3333, 0.5, 0.3619], ["C", 0.5, 0.8333, 0.3619], ["C", 0.5, 0.3333, 0.3619], ["C", 0.6667, 0.6667, 0.3619], ["C", 0.8333, 0.0, 0.3619], ["C", 0.6667, 0.1667, 0.3619], ["C", 0.8333, 0.5, 0.3619], ["C", 0.0, 0.8333, 0.3619], ["C", 0.0, 0.3333, 0.3619], ["H", 0.1667, 0.6667, 0.3387], ["H", 0.3333, 0.0, 0.3387], ["H", 0.1667, 0.1667, 0.3387], ["H", 0.3333, 0.5, 0.3387], ["H", 0.5, 0.8333, 0.3387], ["H", 0.5, 0.3333, 0.3387], ["H", 0.6667, 0.6667, 0.3387], ["H", 0.8333, 0.0, 0.3387], ["H", 0.6667, 0.1667, 0.3387], ["H", 0.8333, 0.5, 0.3387], ["H", 0.0, 0.8333, 0.3387], ["H", 0.0, 0.3333, 0.3387], ["Si", 0.9962, 0.4943, 0.0002], ["Si", 0.1577, 0.8249, 0.002], ["Si", 0.9922, 0.9929, 0.9993], ["Si", 0.1611, 0.3313, 0.9989], ["Si", 0.3294, 0.6623, 0.9988], ["Si", 0.3284, 0.1652, 0.0011], ["Si", 0.4973, 0.5003, 0.999], ["Si", 0.6661, 0.8332, 0.9999], ["Si", 0.4899, 0.9957, 0.001], ["Si", 0.6628, 0.3289, 0.9995], ["Si", 0.8317, 0.6623, 0.9981], ["Si", 0.827, 0.1608, 0.9996], ["C", 0.1638, 0.661, 0.0137], ["C", 0.3252, 0.9965, 0.0145], ["C", 0.1606, 0.1636, 0.0126], ["C", 0.3307, 0.4975, 0.013], ["C", 0.4957, 0.8301, 0.0128], ["C", 0.4975, 0.3329, 0.013], ["C", 0.6654, 0.6644, 0.0125], ["C", 0.8302, 0.9973, 0.014], ["C", 0.6599, 0.1625, 0.0136], ["C", 0.8297, 0.496, 0.0129], ["C", 0.9934, 0.828, 0.0139], ["C", 0.9951, 0.3288, 0.0135], ["Si", 0.1664, 0.6653, 0.0546], ["Si", 0.332, 0.9997, 0.055], ["Si", 0.1652, 0.1661, 0.0541], ["Si", 0.333, 0.4997, 0.0541], ["Si", 0.4993, 0.8326, 0.0542], ["Si", 0.4999, 0.3337, 0.0543], ["Si", 0.6668, 0.6663, 0.054], ["Si", 0.8329, 0.9996, 0.0545], ["Si", 0.6657, 0.1662, 0.0544], ["Si", 0.8327, 0.4994, 0.0542], ["Si", 0.9982, 0.8323, 0.0546], ["Si", 0.9992, 0.3325, 0.0543], ["C", 0.1667, 0.5, 0.0681], ["C", 0.3333, 0.8333, 0.0681], ["C", 0.1667, 1.0, 0.0681], ["C", 0.3333, 0.3333, 0.0681], ["C", 0.5, 0.6667, 0.0681], ["C", 0.5, 0.1667, 0.0681], ["C", 0.6667, 0.5, 0.0681], ["C", 0.8333, 0.8333, 0.0681], ["C", 0.6667, 1.0, 0.0681], ["C", 0.8333, 0.3333, 0.0681], ["C", 0.0, 0.6667, 0.0681], ["C", 0.0, 0.1667, 0.0681], ["Si", 0.1667, 0.5, 0.1091], ["Si", 0.3333, 0.8333, 0.1091], ["Si", 0.1667, 1.0, 0.1091], ["Si", 0.3333, 0.3333, 0.1091], ["Si", 0.5, 0.6667, 0.1091], ["Si", 0.5, 0.1667, 0.1091], ["Si", 0.6667, 0.5, 0.1091], ["Si", 0.8333, 0.8333, 0.1091], ["Si", 0.6667, 1.0, 0.1091], ["Si", 0.8333, 0.3333, 0.1091], ["Si", 0.0, 0.6667, 0.1091], ["Si", 0.0, 0.1667, 0.1091], ["C", 0.1667, 0.6667, 0.1228], ["C", 0.3333, 0.0, 0.1228], ["C", 0.1667, 0.1667, 0.1228], ["C", 0.3333, 0.5, 0.1228], ["C", 0.5, 0.8333, 0.1228], ["C", 0.5, 0.3333, 0.1228], ["C", 0.6667, 0.6667, 0.1228], ["C", 0.8333, 0.0, 0.1228], ["C", 0.6667, 0.1667, 0.1228], ["C", 0.8333, 0.5, 0.1228], ["C", 0.0, 0.8333, 0.1228], ["C", 0.0, 0.3333, 0.1228], ["Si", 0.1667, 0.6667, 0.1637], ["Si", 0.3333, 0.0, 0.1637], ["Si", 0.1667, 0.1667, 0.1637], ["Si", 0.3333, 0.5, 0.1637], ["Si", 0.5, 0.8333, 0.1637], ["Si", 0.5, 0.3333, 0.1637], ["Si", 0.6667, 0.6667, 0.1637], ["Si", 0.8333, 0.0, 0.1637], ["Si", 0.6667, 0.1667, 0.1637], ["Si", 0.8333, 0.5, 0.1637], ["Si", 0.0, 0.8333, 0.1637], ["Si", 0.0, 0.3333, 0.1637], ["C", 1.0, 0.5, 0.1772], ["C", 0.1667, 0.8333, 0.1772], ["C", 0.0, 0.0, 0.1772], ["C", 0.1667, 0.3333, 0.1772], ["C", 0.3333, 0.6667, 0.1772], ["C", 0.3333, 0.1667, 0.1772], ["C", 0.5, 0.5, 0.1772], ["C", 0.6667, 0.8333, 0.1772], ["C", 0.5, 1.0, 0.1772], ["C", 0.6667, 0.3333, 0.1772], ["C", 0.8333, 0.6667, 0.1772], ["C", 0.8333, 0.1667, 0.1772], ["Si", 1.0, 0.5, 0.2182], ["Si", 0.1667, 0.8333, 0.2182], ["Si", 0.0, 0.0, 0.2182], ["Si", 0.1667, 0.3333, 0.2182], ["Si", 0.3333, 0.6667, 0.2182], ["Si", 0.3333, 0.1667, 0.2182], ["Si", 0.5, 0.5, 0.2182], ["Si", 0.6667, 0.8333, 0.2182], ["Si", 0.5, 1.0, 0.2182], ["Si", 0.6667, 0.3333, 0.2182], ["Si", 0.8333, 0.6667, 0.2182], ["Si", 0.8333, 0.1667, 0.2182], ["C", 0.1667, 0.6667, 0.2319], ["C", 0.3333, 0.0, 0.2319], ["C", 0.1667, 0.1667, 0.2319], ["C", 0.3333, 0.5, 0.2319], ["C", 0.5, 0.8333, 0.2319], ["C", 0.5, 0.3333, 0.2319], ["C", 0.6667, 0.6667, 0.2319], ["C", 0.8333, 0.0, 0.2319], ["C", 0.6667, 0.1667, 0.2319], ["C", 0.8333, 0.5, 0.2319], ["C", 0.0, 0.8333, 0.2319], ["C", 0.0, 0.3333, 0.2319], ["H", 0.1667, 0.6667, 0.2551], ["H", 0.3333, 0.0, 0.2551], ["H", 0.1667, 0.1667, 0.2551], ["H", 0.3333, 0.5, 0.2551], ["H", 0.5, 0.8333, 0.2551], ["H", 0.5, 0.3333, 0.2551], ["H", 0.6667, 0.6667, 0.2551], ["H", 0.8333, 0.0, 0.2551], ["H", 0.6667, 0.1667, 0.2551], ["H", 0.8333, 0.5, 0.2551], ["H", 0.0, 0.8333, 0.2551], ["H", 0.0, 0.3333, 0.2551], ["O", 0.8385, 0.3224, 0.9171], ["O", 0.2826, 0.7611, 0.6793], ["O", 0.3108, 0.3439, 0.7405], ["O", 0.8808, 0.7666, 0.6836], ["O", 0.2851, 0.2317, 0.8525], ["Hf", 0.9917, 0.4542, 0.8298], ["O", 0.8656, 0.2633, 0.8502], ["O", 0.3543, 0.3063, 0.9054], ["O", 0.1504, 0.5204, 0.7489], ["O", 0.4566, 0.1454, 0.9177], ["Hf", 0.0471, 0.8921, 0.6555], ["O", 0.0052, 0.3076, 0.7975], ["Hf", 0.7453, 0.4499, 0.7729], ["O", 0.4192, 0.06, 0.8541], ["O", 0.4638, 0.9929, 0.9656], ["O", 0.3757, 0.5981, 0.7114], ["O", 0.0003, 0.4963, 0.9643], ["O", 0.5257, 0.8807, 0.9164], ["Hf", 0.4611, 0.9052, 0.8765], ["O", 0.9435, 0.5138, 0.6914], ["O", 0.6737, 0.4542, 0.9126], ["O", 0.0729, 0.596, 0.9122], ["O", 0.3572, 0.8132, 0.7411], ["O", 0.1363, 0.6116, 0.8051], ["O", 0.6337, 0.5174, 0.6819], ["Hf", 0.6383, 0.1704, 0.7151], ["O", 0.2371, 0.9168, 0.7863], ["Hf", 0.6893, 0.6882, 0.6566], ["O", 0.4975, 0.502, 0.9625], ["O", 0.1644, 0.8458, 0.6295], ["Hf", 0.8751, 0.5289, 0.9322], ["O", 0.2612, 0.7446, 0.8565], ["Hf", 0.3513, 0.6626, 0.8267], ["O", 0.3984, 0.7964, 0.7934], ["O", 0.602, 0.486, 0.7912], ["O", 0.6655, 0.8291, 0.9646], ["O", 0.6833, 0.7229, 0.9099], ["O", 0.1508, 0.8153, 0.9667], ["Hf", 0.2626, 0.0513, 0.8183], ["O", 0.5305, 0.5153, 0.63], ["O", 0.139, 0.9355, 0.855], ["O", 0.6513, 0.8253, 0.6286], ["Hf", 0.8763, 0.6219, 0.7142], ["O", 0.5068, 0.1946, 0.6875], ["Er", 0.3098, 0.9503, 0.7081], ["Hf", 0.2936, 0.1031, 0.8847], ["O", 0.0054, 0.0105, 0.6295], ["O", 0.9263, 0.6231, 0.761], ["O", 0.5041, 0.9954, 0.6295], ["O", 0.3417, 0.1871, 0.6295], ["Hf", 0.886, 0.2092, 0.89], ["O", 0.6698, 0.0888, 0.8028], ["O", 0.8633, 0.1963, 0.63], ["Hf", 0.4954, 0.3397, 0.9371], ["Hf", 0.1868, 0.3476, 0.7742], ["Hf", 0.095, 0.7434, 0.8776], ["O", 0.9764, 0.9727, 0.9645], ["O", 0.6769, 0.4529, 0.7311], ["Hf", 0.2807, 0.9741, 0.942], ["O", 0.0023, 0.5008, 0.6295], ["O", 0.5232, 0.8081, 0.8492], ["O", 0.249, 0.2148, 0.7976], ["Er", 0.1528, 0.2259, 0.7052], ["O", 0.8667, 0.0263, 0.9051], ["O", 0.3471, 0.4969, 0.8005], ["O", 0.666, 0.3405, 0.6313], ["O", 0.3609, 0.3517, 0.6849], ["O", 0.9334, 0.5809, 0.8548], ["O", 0.2821, 0.8915, 0.9021], ["O", 0.133, 0.004, 0.916], ["O", 0.3351, 0.1677, 0.965], ["Hf", 0.9222, 0.3491, 0.6616], ["O", 0.6517, 0.1044, 0.8792], ["Hf", 0.1577, 0.486, 0.9351], ["O", 0.7956, 0.3785, 0.809], ["O", 0.1572, 0.0245, 0.6879], ["Hf", 0.168, 0.708, 0.7669], ["Hf", 0.4469, 0.3867, 0.8192], ["O", 0.1791, 0.4665, 0.8484], ["Hf", 0.4815, 0.9969, 0.7775], ["O", 0.6038, 0.7845, 0.6812], ["Er", 0.7052, 0.5762, 0.8739], ["Hf", 0.6433, 0.2084, 0.8382], ["Hf", 0.8993, 0.8847, 0.926], ["Hf", 0.285, 0.4099, 0.8771], ["O", 0.659, 0.3278, 0.9632], ["O", 0.8503, 0.7068, 0.6289], ["O", 0.9188, 0.7169, 0.9042], ["Hf", 0.5241, 0.7107, 0.9336], ["O", 0.1036, 0.7396, 0.7225], ["O", 0.3492, 0.6769, 0.629], ["O", 0.4754, 0.1659, 0.8049], ["O", 0.0108, 0.1864, 0.7483], ["O", 0.3277, 0.6521, 0.9626], ["O", 0.6282, 0.6874, 0.7345], ["Er", 0.6463, 0.1142, 0.9352], ["Hf", 0.1777, 0.5844, 0.7056], ["O", 0.103, 0.3892, 0.6836], ["O", 0.654, 0.0006, 0.7487], ["Hf", 0.4732, 0.8385, 0.6564], ["O", 0.8106, 0.1496, 0.9652], ["O", 0.6011, 0.369, 0.8484], ["Hf", 0.8379, 0.1709, 0.7719], ["O", 0.7993, 0.2055, 0.6903], ["O", 0.5277, 0.9648, 0.6965], ["O", 0.3448, 0.5634, 0.9097], ["O", 0.1588, 0.3462, 0.9639], ["O", 0.0964, 0.3327, 0.9016], ["Hf", 0.5388, 0.8051, 0.7235], ["O", 0.7747, 0.2891, 0.7513], ["Hf", 0.4943, 0.4868, 0.7187], ["O", 0.4569, 0.0973, 0.7426], ["O", 0.4726, 0.5283, 0.8529], ["O", 0.8403, 0.6546, 0.9624], ["Hf", 0.4947, 0.32, 0.6579]]}, "structure_after_r2scan": {"lattice_angstrom": [[9.228, 5.328, 0.0], [-9.228, 5.328, 0.0], [0.0, 0.0, 46.154]], "sites_fractional": [["Si", 0.0039, 0.506, 0.595], ["Si", 0.1701, 0.8384, 0.5943], ["Si", 0.9999, 0.0031, 0.5939], ["Si", 0.1689, 0.3369, 0.5866], ["Si", 0.3365, 0.6719, 0.5944], ["Si", 0.3388, 0.1722, 0.5945], ["Si", 0.5089, 0.5043, 0.5945], ["Si", 0.6655, 0.8356, 0.5934], ["Si", 0.5035, 0.0036, 0.5943], ["Si", 0.6709, 0.3374, 0.596], ["Si", 0.8394, 0.6756, 0.5936], ["Si", 0.8375, 0.1709, 0.5951], ["C", 0.1696, 0.6708, 0.5809], ["C", 0.3367, 0.0048, 0.5808], ["C", 0.1689, 0.169, 0.5805], ["C", 0.3386, 0.5037, 0.5813], ["C", 0.5012, 0.8365, 0.5795], ["C", 0.5044, 0.3371, 0.5805], ["C", 0.67, 0.6708, 0.5799], ["C", 0.8344, 0.0032, 0.5809], ["C", 0.671, 0.1712, 0.5813], ["C", 0.8363, 0.5049, 0.5814], ["C", 0.0047, 0.8396, 0.5797], ["C", 0.0025, 0.3379, 0.5799], ["Si", 0.1671, 0.6679, 0.5398], ["Si", 0.3343, 0.0008, 0.5397], ["Si", 0.1668, 0.1661, 0.5387], ["Si", 0.3348, 0.501, 0.5388], ["Si", 0.5, 0.8342, 0.5393], ["Si", 0.5016, 0.3339, 0.5397], ["Si", 0.6674, 0.667, 0.5393], ["Si", 0.8327, 1.0, 0.5396], ["Si", 0.6671, 0.1672, 0.54], ["Si", 0.8335, 0.5009, 0.54], ["Si", 0.0005, 0.834, 0.5392], ["Si", 0.9996, 0.3339, 0.5386], ["C", 0.1667, 0.5, 0.5257], ["C", 0.3333, 0.8333, 0.5257], ["C", 0.1667, 1.0, 0.5257], ["C", 0.3333, 0.3333, 0.5257], ["C", 0.5, 0.6667, 0.5257], ["C", 0.5, 0.1667, 0.5257], ["C", 0.6667, 0.5, 0.5257], ["C", 0.8333, 0.8333, 0.5257], ["C", 0.6667, 1.0, 0.5257], ["C", 0.8333, 0.3333, 0.5257], ["C", 0.0, 0.6667, 0.5257], ["C", 0.0, 0.1667, 0.5257], ["Si", 0.1667, 0.5, 0.4847], ["Si", 0.3333, 0.8333, 0.4847], ["Si", 0.1667, 1.0, 0.4847], ["Si", 0.3333, 0.3333, 0.4847], ["Si", 0.5, 0.6667, 0.4847], ["Si", 0.5, 0.1667, 0.4847], ["Si", 0.6667, 0.5, 0.4847], ["Si", 0.8333, 0.8333, 0.4847], ["Si", 0.6667, 1.0, 0.4847], ["Si", 0.8333, 0.3333, 0.4847], ["Si", 0.0, 0.6667, 0.4847], ["Si", 0.0, 0.1667, 0.4847], ["C", 0.1667, 0.6667, 0.471], ["C", 0.3333, 0.0, 0.471], ["C", 0.1667, 0.1667, 0.471], ["C", 0.3333, 0.5, 0.471], ["C", 0.5, 0.8333, 0.471], ["C", 0.5, 0.3333, 0.471], ["C", 0.6667, 0.6667, 0.471], ["C", 0.8333, 0.0, 0.471], ["C", 0.6667, 0.1667, 0.471], ["C", 0.8333, 0.5, 0.471], ["C", 0.0, 0.8333, 0.471], ["C", 0.0, 0.3333, 0.471], ["Si", 0.1667, 0.6667, 0.4301], ["Si", 0.3333, 0.0, 0.4301], ["Si", 0.1667, 0.1667, 0.4301], ["Si", 0.3333, 0.5, 0.4301], ["Si", 0.5, 0.8333, 0.4301], ["Si", 0.5, 0.3333, 0.4301], ["Si", 0.6667, 0.6667, 0.4301], ["Si", 0.8333, 0.0, 0.4301], ["Si", 0.6667, 0.1667, 0.4301], ["Si", 0.8333, 0.5, 0.4301], ["Si", 0.0, 0.8333, 0.4301], ["Si", 0.0, 0.3333, 0.4301], ["C", 1.0, 0.5, 0.4166], ["C", 0.1667, 0.8333, 0.4166], ["C", 0.0, 0.0, 0.4166], ["C", 0.1667, 0.3333, 0.4166], ["C", 0.3333, 0.6667, 0.4166], ["C", 0.3333, 0.1667, 0.4166], ["C", 0.5, 0.5, 0.4166], ["C", 0.6667, 0.8333, 0.4166], ["C", 0.5, 1.0, 0.4166], ["C", 0.6667, 0.3333, 0.4166], ["C", 0.8333, 0.6667, 0.4166], ["C", 0.8333, 0.1667, 0.4166], ["Si", 1.0, 0.5, 0.3755], ["Si", 0.1667, 0.8333, 0.3755], ["Si", 0.0, 0.0, 0.3755], ["Si", 0.1667, 0.3333, 0.3755], ["Si", 0.3333, 0.6667, 0.3755], ["Si", 0.3333, 0.1667, 0.3755], ["Si", 0.5, 0.5, 0.3755], ["Si", 0.6667, 0.8333, 0.3755], ["Si", 0.5, 1.0, 0.3755], ["Si", 0.6667, 0.3333, 0.3755], ["Si", 0.8333, 0.6667, 0.3755], ["Si", 0.8333, 0.1667, 0.3755], ["C", 0.1667, 0.6667, 0.3619], ["C", 0.3333, 0.0, 0.3619], ["C", 0.1667, 0.1667, 0.3619], ["C", 0.3333, 0.5, 0.3619], ["C", 0.5, 0.8333, 0.3619], ["C", 0.5, 0.3333, 0.3619], ["C", 0.6667, 0.6667, 0.3619], ["C", 0.8333, 0.0, 0.3619], ["C", 0.6667, 0.1667, 0.3619], ["C", 0.8333, 0.5, 0.3619], ["C", 0.0, 0.8333, 0.3619], ["C", 0.0, 0.3333, 0.3619], ["H", 0.1667, 0.6667, 0.3387], ["H", 0.3333, 0.0, 0.3387], ["H", 0.1667, 0.1667, 0.3387], ["H", 0.3333, 0.5, 0.3387], ["H", 0.5, 0.8333, 0.3387], ["H", 0.5, 0.3333, 0.3387], ["H", 0.6667, 0.6667, 0.3387], ["H", 0.8333, 0.0, 0.3387], ["H", 0.6667, 0.1667, 0.3387], ["H", 0.8333, 0.5, 0.3387], ["H", 0.0, 0.8333, 0.3387], ["H", 0.0, 0.3333, 0.3387], ["Si", 0.9973, 0.4934, 0.0003], ["Si", 0.1588, 0.8244, 0.002], ["Si", 0.993, 0.9921, 0.9993], ["Si", 0.1617, 0.3299, 0.9992], ["Si", 0.3305, 0.6612, 0.9989], ["Si", 0.3291, 0.1634, 0.0009], ["Si", 0.498, 0.4988, 0.9991], ["Si", 0.6667, 0.8316, 0.0002], ["Si", 0.4924, 0.9951, 0.0011], ["Si", 0.6643, 0.3278, 0.9995], ["Si", 0.8329, 0.6617, 0.9981], ["Si", 0.8275, 0.1594, 0.9995], ["C", 0.1647, 0.6604, 0.0136], ["C", 0.3268, 0.9954, 0.0144], ["C", 0.1617, 0.1625, 0.0124], ["C", 0.3313, 0.4964, 0.013], ["C", 0.4967, 0.8292, 0.0129], ["C", 0.4982, 0.3315, 0.0128], ["C", 0.6661, 0.6631, 0.0125], ["C", 0.831, 0.9964, 0.014], ["C", 0.6613, 0.162, 0.0136], ["C", 0.8308, 0.4953, 0.0128], ["C", 0.9946, 0.8275, 0.0139], ["C", 0.9956, 0.3277, 0.0135], ["Si", 0.1666, 0.6651, 0.0546], ["Si", 0.3321, 0.9994, 0.0549], ["Si", 0.1653, 0.1658, 0.054], ["Si", 0.3331, 0.4995, 0.0541], ["Si", 0.4993, 0.8323, 0.0542], ["Si", 0.4999, 0.3334, 0.0542], ["Si", 0.667, 0.666, 0.054], ["Si", 0.8331, 0.9994, 0.0544], ["Si", 0.6659, 0.1661, 0.0544], ["Si", 0.8328, 0.4992, 0.0541], ["Si", 0.9983, 0.8321, 0.0545], ["Si", 0.9991, 0.3321, 0.0543], ["C", 0.1667, 0.5, 0.0681], ["C", 0.3333, 0.8333, 0.0681], ["C", 0.1667, 1.0, 0.0681], ["C", 0.3333, 0.3333, 0.0681], ["C", 0.5, 0.6667, 0.0681], ["C", 0.5, 0.1667, 0.0681], ["C", 0.6667, 0.5, 0.0681], ["C", 0.8333, 0.8333, 0.0681], ["C", 0.6667, 1.0, 0.0681], ["C", 0.8333, 0.3333, 0.0681], ["C", 0.0, 0.6667, 0.0681], ["C", 0.0, 0.1667, 0.0681], ["Si", 0.1667, 0.5, 0.1091], ["Si", 0.3333, 0.8333, 0.1091], ["Si", 0.1667, 1.0, 0.1091], ["Si", 0.3333, 0.3333, 0.1091], ["Si", 0.5, 0.6667, 0.1091], ["Si", 0.5, 0.1667, 0.1091], ["Si", 0.6667, 0.5, 0.1091], ["Si", 0.8333, 0.8333, 0.1091], ["Si", 0.6667, 1.0, 0.1091], ["Si", 0.8333, 0.3333, 0.1091], ["Si", 0.0, 0.6667, 0.1091], ["Si", 0.0, 0.1667, 0.1091], ["C", 0.1667, 0.6667, 0.1228], ["C", 0.3333, 0.0, 0.1228], ["C", 0.1667, 0.1667, 0.1228], ["C", 0.3333, 0.5, 0.1228], ["C", 0.5, 0.8333, 0.1228], ["C", 0.5, 0.3333, 0.1228], ["C", 0.6667, 0.6667, 0.1228], ["C", 0.8333, 0.0, 0.1228], ["C", 0.6667, 0.1667, 0.1228], ["C", 0.8333, 0.5, 0.1228], ["C", 0.0, 0.8333, 0.1228], ["C", 0.0, 0.3333, 0.1228], ["Si", 0.1667, 0.6667, 0.1637], ["Si", 0.3333, 0.0, 0.1637], ["Si", 0.1667, 0.1667, 0.1637], ["Si", 0.3333, 0.5, 0.1637], ["Si", 0.5, 0.8333, 0.1637], ["Si", 0.5, 0.3333, 0.1637], ["Si", 0.6667, 0.6667, 0.1637], ["Si", 0.8333, 0.0, 0.1637], ["Si", 0.6667, 0.1667, 0.1637], ["Si", 0.8333, 0.5, 0.1637], ["Si", 0.0, 0.8333, 0.1637], ["Si", 0.0, 0.3333, 0.1637], ["C", 1.0, 0.5, 0.1772], ["C", 0.1667, 0.8333, 0.1772], ["C", 0.0, 0.0, 0.1772], ["C", 0.1667, 0.3333, 0.1772], ["C", 0.3333, 0.6667, 0.1772], ["C", 0.3333, 0.1667, 0.1772], ["C", 0.5, 0.5, 0.1772], ["C", 0.6667, 0.8333, 0.1772], ["C", 0.5, 1.0, 0.1772], ["C", 0.6667, 0.3333, 0.1772], ["C", 0.8333, 0.6667, 0.1772], ["C", 0.8333, 0.1667, 0.1772], ["Si", 1.0, 0.5, 0.2182], ["Si", 0.1667, 0.8333, 0.2182], ["Si", 0.0, 0.0, 0.2182], ["Si", 0.1667, 0.3333, 0.2182], ["Si", 0.3333, 0.6667, 0.2182], ["Si", 0.3333, 0.1667, 0.2182], ["Si", 0.5, 0.5, 0.2182], ["Si", 0.6667, 0.8333, 0.2182], ["Si", 0.5, 1.0, 0.2182], ["Si", 0.6667, 0.3333, 0.2182], ["Si", 0.8333, 0.6667, 0.2182], ["Si", 0.8333, 0.1667, 0.2182], ["C", 0.1667, 0.6667, 0.2319], ["C", 0.3333, 0.0, 0.2319], ["C", 0.1667, 0.1667, 0.2319], ["C", 0.3333, 0.5, 0.2319], ["C", 0.5, 0.8333, 0.2319], ["C", 0.5, 0.3333, 0.2319], ["C", 0.6667, 0.6667, 0.2319], ["C", 0.8333, 0.0, 0.2319], ["C", 0.6667, 0.1667, 0.2319], ["C", 0.8333, 0.5, 0.2319], ["C", 0.0, 0.8333, 0.2319], ["C", 0.0, 0.3333, 0.2319], ["H", 0.1667, 0.6667, 0.2551], ["H", 0.3333, 0.0, 0.2551], ["H", 0.1667, 0.1667, 0.2551], ["H", 0.3333, 0.5, 0.2551], ["H", 0.5, 0.8333, 0.2551], ["H", 0.5, 0.3333, 0.2551], ["H", 0.6667, 0.6667, 0.2551], ["H", 0.8333, 0.0, 0.2551], ["H", 0.6667, 0.1667, 0.2551], ["H", 0.8333, 0.5, 0.2551], ["H", 0.0, 0.8333, 0.2551], ["H", 0.0, 0.3333, 0.2551], ["O", 0.8411, 0.3193, 0.917], ["O", 0.2819, 0.7609, 0.6793], ["O", 0.31, 0.3371, 0.7405], ["O", 0.8774, 0.7674, 0.6832], ["O", 0.2919, 0.2265, 0.8525], ["Hf", 0.0033, 0.4532, 0.8284], ["O", 0.8743, 0.2654, 0.8501], ["O", 0.356, 0.3006, 0.9058], ["O", 0.1296, 0.5195, 0.7453], ["O", 0.4635, 0.1435, 0.9178], ["Hf", 0.0474, 0.8917, 0.6555], ["O", 0.0087, 0.299, 0.7969], ["Hf", 0.7468, 0.4455, 0.7724], ["O", 0.4264, 0.0558, 0.8542], ["O", 0.4709, 0.9935, 0.9655], ["O", 0.3658, 0.5901, 0.7122], ["O", 0.002, 0.494, 0.9643], ["O", 0.5327, 0.8809, 0.9167], ["Hf", 0.4685, 0.9007, 0.8764], ["O", 0.9334, 0.506, 0.6903], ["O", 0.6755, 0.4523, 0.9127], ["O", 0.0767, 0.5933, 0.9125], ["O", 0.35, 0.8096, 0.7422], ["O", 0.1502, 0.6083, 0.8027], ["O", 0.6357, 0.5145, 0.682], ["Hf", 0.6361, 0.1628, 0.7152], ["O", 0.2482, 0.9049, 0.7884], ["Hf", 0.6866, 0.6849, 0.6563], ["O", 0.4996, 0.4993, 0.9625], ["O", 0.1635, 0.8442, 0.6296], ["Hf", 0.8774, 0.5261, 0.9324], ["O", 0.27, 0.744, 0.8553], ["Hf", 0.3634, 0.6595, 0.826], ["O", 0.4354, 0.7984, 0.794], ["O", 0.6073, 0.4819, 0.7918], ["O", 0.6652, 0.8261, 0.9649], ["O", 0.6878, 0.7205, 0.9099], ["O", 0.1527, 0.8156, 0.9666], ["Hf", 0.2686, 0.0399, 0.8198], ["O", 0.5293, 0.5115, 0.6301], ["O", 0.1444, 0.9305, 0.856], ["O", 0.6515, 0.8246, 0.6288], ["Hf", 0.8689, 0.618, 0.7128], ["O", 0.5059, 0.1894, 0.6873], ["Er", 0.3085, 0.9466, 0.7079], ["Hf", 0.3, 0.0991, 0.8853], ["O", 0.0063, 0.0093, 0.6295], ["O", 0.9226, 0.6241, 0.7603], ["O", 0.503, 0.994, 0.6295], ["O", 0.3405, 0.1847, 0.6296], ["Hf", 0.8906, 0.2073, 0.8899], ["O", 0.6753, 0.0905, 0.8022], ["O", 0.8597, 0.1897, 0.6297], ["Hf", 0.4978, 0.3366, 0.9376], ["Hf", 0.1891, 0.3203, 0.7764], ["Hf", 0.1024, 0.7367, 0.8777], ["O", 0.9783, 0.9719, 0.9644], ["O", 0.6722, 0.4492, 0.7313], ["Hf", 0.2885, 0.9698, 0.9422], ["O", 0.0022, 0.4954, 0.6296], ["O", 0.5302, 0.7974, 0.8509], ["O", 0.2435, 0.193, 0.7978], ["Er", 0.1531, 0.2241, 0.7052], ["O", 0.8735, 0.0251, 0.9053], ["O", 0.3483, 0.4798, 0.801], ["O", 0.6657, 0.3377, 0.6315], ["O", 0.3601, 0.349, 0.6848], ["O", 0.948, 0.579, 0.8536], ["O", 0.2896, 0.8882, 0.9021], ["O", 0.1379, 0.999, 0.9161], ["O", 0.3376, 0.1636, 0.9648], ["Hf", 0.9153, 0.3403, 0.6612], ["O", 0.6583, 0.1015, 0.8789], ["Hf", 0.1617, 0.4832, 0.9356], ["O", 0.8056, 0.3793, 0.808], ["O", 0.1591, 0.025, 0.688], ["Hf", 0.1518, 0.6976, 0.7647], ["Hf", 0.4562, 0.3775, 0.8203], ["O", 0.1868, 0.4643, 0.8481], ["Hf", 0.4816, 0.9882, 0.7776], ["O", 0.5916, 0.7707, 0.6812], ["Er", 0.7088, 0.5755, 0.875], ["Hf", 0.6538, 0.2082, 0.8381], ["Hf", 0.9074, 0.8835, 0.9259], ["Hf", 0.2907, 0.4075, 0.8774], ["O", 0.662, 0.3259, 0.9631], ["O", 0.8494, 0.7049, 0.6289], ["O", 0.9215, 0.7121, 0.9031], ["Hf", 0.5292, 0.7095, 0.9336], ["O", 0.0965, 0.7411, 0.72], ["O", 0.348, 0.6733, 0.6292], ["O", 0.4803, 0.1687, 0.8059], ["O", 0.0133, 0.1774, 0.7478], ["O", 0.3297, 0.6508, 0.9626], ["O", 0.6238, 0.6839, 0.7343], ["Er", 0.6503, 0.1126, 0.9348], ["Hf", 0.1686, 0.5773, 0.7035], ["O", 0.0975, 0.3797, 0.6827], ["O", 0.6538, 0.9973, 0.7478], ["Hf", 0.4721, 0.8362, 0.6561], ["O", 0.8093, 0.1466, 0.9652], ["O", 0.6142, 0.3695, 0.849], ["Hf", 0.8399, 0.1668, 0.7707], ["O", 0.7964, 0.1962, 0.6901], ["O", 0.5232, 0.9577, 0.6967], ["O", 0.3502, 0.5599, 0.9099], ["O", 0.1606, 0.3433, 0.964], ["O", 0.101, 0.3317, 0.9014], ["Hf", 0.5292, 0.7964, 0.7237], ["O", 0.7761, 0.286, 0.7505], ["Hf", 0.4912, 0.4832, 0.7185], ["O", 0.4554, 0.0899, 0.7425], ["O", 0.4804, 0.5209, 0.8535], ["O", 0.843, 0.6537, 0.9623], ["Hf", 0.4938, 0.3157, 0.6579]]}, "definitions": "The barrier for holes is the channel's valence edge less the insulator's, and that for electrons is the insulator's conduction edge less the channel's. By our own rule, the glass's valence edge passes over one filled level for every 20 anions, which in oxides usually puts it 0.2 to 0.7 eV under the highest, and with nitrogen can put it further. Its conduction edge passes over up to as many empty levels that are spread over fewer than ten atoms.", "run_times": ["r²SCAN and HSE06 on the channel's crystal in our DFT code (8 atoms): 8 s on 16 vCPUs (Intel Xeon).", "melt, quench and vibrations of the glass with PET-MAD, 6 runs (103 atoms): 1,896 to 2,025 s each on 4 vCPUs (AMD EPYC).", "r²SCAN relaxation of the glass in our DFT code, 6 runs (103 atoms): 362 to 1,810 s each on 16 vCPUs (Intel Xeon).", "levels of the glass in our DFT code, once with HSE06 and twice with dielectric-dependent PBE0, 6 runs (103 atoms): 726 to 2,652 s each on 16 vCPUs (Intel Xeon).", "melt and quench of the insulator on the channel with PET-MAD, 10 runs (283 atoms): 1,172 to 6,024 s each on 16 vCPUs (AMD EPYC).", "r²SCAN relaxation of the stack in our DFT code, 10 runs (379 atoms): 247 to 1,017 s each on 16 vCPUs (Intel Xeon)."]}